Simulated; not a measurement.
{"formula": "Ba2UAs3", "space_group": "C2/m", "property": "Bader charges", "method": {"name": "r²SCAN+rVV10, with Bader's analysis of the density", "program": "our DFT code", "known_error": "In our tests on over 100 crystals, our DFT code's and VASP's mean charges of an element differed by 0.01 e in the median, and by about 0.3 e at most, in perchlorates, where our DFT code's match a calculation with all the electrons."}, "notes": ["A Bader charge is not an oxidation state: in a salt it's usually smaller, and in an alloy it also counts how the atoms share the space.", "Our own script averages the atoms' charges, and gives any maximum of the density on a bond between two like atoms of a non-metal or metalloid to those atoms.", "The values leave out spin–orbit coupling.", "The remaining notes are on the crystal's structure and ground state.", "A partly filled 5f shell has several states in r²SCAN, and a calculation can end in one that is up to 0.1 eV per atom above the lowest, with another gap and another ranking of the magnetic orders.", "The ground state's moments on uranium are the spins alone, without the orbital moments that spin–orbit coupling brings. The real moments on uranium, and their order, may be quite different, or they may vanish.", "r²SCAN+rVV10 can choose the wrong magnetic order, or give one to a crystal that really has none."], "caution": "The crystal's structure or ground state is in some doubt; see the notes after the results.", "structure": {"cell": {"a": 7.684, "b": 13.292, "c": 7.867, "beta": 109.12}, "sites": [["Ba", "2a", 0, 0, 0], ["Ba", "2d", 0, 0.5, 0.5], ["Ba", "4g", 0, 0.3409, 0], ["U", "4h", 0, 0.1677, 0.5], ["As", "4i", 0.1991, 0, 0.7055], ["As", "8j", 0.2441, 0.185, 0.2905]], "relaxed_in": "r²SCAN+rVV10", "starting_structure": "a calculated one from the Alexandria database"}, "values": {"mean_charges_e": {"Ba": 1.31, "U": 1.75, "As": -1.46}, "mean_basin_volumes_Å3": {"Ba": 28.7, "U": 22.2, "As": 36.7}}, "ground_state": {"method": "r²SCAN+rVV10", "program": "our DFT code", "energy_above_hull_meV_per_atom": 11, "magnetic_order": "antiferromagnetic"}, "notes_on_the_results": {"notes": ["The remaining notes are on the crystal's structure and ground state.", "At its size, the gap in r²SCAN+rVV10 is typically 20 to 40% too narrow, by our tests, and can be under half the real one."]}, "run_times": {"this_property": ["Our DFT code, r²SCAN+rVV10 single point with Bader charges (24 atoms, 54 k-points, spin-polarised): 91 s on 16 vCPUs (AMD EPYC)."]}}